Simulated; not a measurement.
{"formula": "HgInAlTe2Se2", "space_group": "P1", "property": "orbital make-up of the electronic states", "method": {"name": "r²SCAN+rVV10, with Löwdin's projections of the states", "program": "our DFT code", "known_error": "In our tests on 61 crystals, our DFT code and VASP agreed within 0.05 eV on a centre and 1 point on a share nine times in ten, but another choice of orbitals often changes a share by 10 to 60% of itself, and typically moves a centre by 0.1 eV, or by 0.3 for an early metal's d and 0.7 for a metal's p."}, "notes": ["Our DFT code projects the states on free atoms' orbitals, made orthogonal by Löwdin's method, and our own script averages over energy, so counts and shares are approximate.", "A shell's centre is the mean energy of the middle 80% of its filled states, over all its element's atoms, and its marks are the means around their 10% and 90% points. Its count includes its share of the bonds, so a formally empty shell has one too.", "Energies are from the valence-band top, and states are counted down to −17 eV. A shell may have gaps between its marks, so its centre is a mean and needn't be a level. Weight in a distant band can pull a mark far out, and the centre too.", "The shares of the highest filled and the lowest empty state are means over any states that are degenerate with them. Those within 0.3 eV can differ, since a flatter band nearby can outweigh that state.", "These states are calculated without spin–orbit coupling, which would split Hg 5d, In 5p, Se 4p and Te 5p.", "The remaining notes are on the crystal's structure and ground state.", "The gap in r²SCAN+rVV10 is typically 20 to 30% too narrow, by our tests.", "With spin–orbit coupling a gap in r²SCAN+rVV10 is usually too narrow, so it needn't be nearer the real one than the gap without."], "caution": "Some of these results are doubtful; see the notes after them.", "values": {"filled_shells": {"Hg 5d": {"electrons_per_atom": 10.0, "centre_eV": -6.7, "lower_mark_eV": -6.9, "upper_mark_eV": -5.8}, "In 5s": {"electrons_per_atom": 1.1, "centre_eV": -5.94, "lower_mark_eV": -11.7, "upper_mark_eV": -3.5}, "In 5p": {"electrons_per_atom": 1.7, "centre_eV": null, "lower_mark_eV": null, "upper_mark_eV": -1.3}, "Al 3p": {"electrons_per_atom": 1.8, "centre_eV": null, "lower_mark_eV": null, "upper_mark_eV": -1.5}, "Te 5s": {"electrons_per_atom": 1.7, "centre_eV": -10.77, "lower_mark_eV": -11.2, "upper_mark_eV": -6.2}, "Te 5p": {"electrons_per_atom": 4.4, "centre_eV": -2.15, "lower_mark_eV": -5.2, "upper_mark_eV": -0.6}, "Se 4p": {"electrons_per_atom": 4.7, "centre_eV": -2.59, "lower_mark_eV": -5.5, "upper_mark_eV": -0.9}}, "shares_within_0.3_eV_of_the_valence_band_top_percent": {"Te 5p": 63, "Se 4p": 26, "Al 3p": 3, "Hg 5d": 2, "Te 5s": 2, "In 5p": 1, "the rest": 4}, "shares_within_0.3_eV_of_the_conduction_band_bottom_percent": {"Te 5p": 19, "Se 4p": 15, "In 5s": 10, "Te 5s": 7, "Al 3p": 1, "In 5p": 1, "the rest": 47}, "shares_of_the_highest_filled_state_percent": {"Te 5p": 61, "Se 4p": 29, "Al 3p": 3, "Hg 5d": 2, "Te 5s": 2, "In 5p": 1, "the rest": 3}, "shares_of_the_lowest_empty_state_percent": {"Te 5p": 17, "Se 4p": 12, "In 5s": 11, "Te 5s": 8, "the rest": 51}}, "structure": {"cell": {"a": 5.911, "b": 6.021, "c": 7.205, "alpha": 113.62, "beta": 113.62, "gamma": 90.2}, "sites": [["Hg", "1a", 0, 0, 0], ["In", "1a", 0.2659, 0.7479, 0.4959], ["Al", "1a", 0.4945, 0.5206, 0.9917], ["Te", "1a", 0.0979, 0.1599, 0.7194], ["Te", "1a", 0.834, 0.3778, 0.2676], ["Se", "1a", 0.4127, 0.8757, 0.248], ["Se", "1a", 0.6249, 0.5919, 0.742]], "relaxed_in": "r²SCAN+rVV10", "starting_structure": "a calculated one from the Open Quantum Materials Database"}, "ground_state": {"method": "r²SCAN+rVV10", "program": "our DFT code", "energy_above_hull_meV_per_atom": 48, "magnetic_order": "none"}, "notes_on_the_results": {"notes": ["Part of In 5p lies far down, among the s bands, which pull its lower mark down to −12.3 eV, and can pull its centre too, which comes out at −4.70 eV, so neither is given as a value.", "Part of Al 3p lies far down, among the s bands, which pull its lower mark down to −12.6 eV, and can pull its centre too, which comes out at −5.31 eV, so neither is given as a value.", "The rest of the states lies in shells that aren't named, such as most elements' outer s, or in no orbital, as between the atoms. At the conduction-band bottom it is so large that the named shells are a poor description. Most metals' empty p shells aren't projected on, so their neighbours' counts and shares take in part of that weight."]}, "run_times": {"this_property": ["Our DFT code, r²SCAN+rVV10 single point with density of states (7 atoms, 5×5×5 k-mesh, 1,100-point k-mesh for the density of states): 2.3 min on 16 vCPUs (Intel Xeon)."]}}